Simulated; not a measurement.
{"formula": "KAgF3", "space_group": "Pnma", "property": "orbital make-up of the electronic states", "method": {"name": "r²SCAN, with Löwdin's projections of the states", "program": "our DFT code", "known_error": "In our tests on 61 crystals, our DFT code and VASP agreed within 0.05 eV on a centre and 1 point on a share nine times in ten, but another choice of orbitals often changes a share by 10 to 60% of itself, and typically moves a centre by 0.1 eV, or by 0.3 for an early metal's d and 0.7 for a metal's p."}, "notes": ["Our DFT code projects the states on free atoms' orbitals, made orthogonal by Löwdin's method, and our own script averages over energy, so counts and shares are approximate.", "A shell's centre is the mean energy of the middle 80% of its filled states, over all its element's atoms, and its marks are the means around their 10% and 90% points. Its count includes its share of the bonds, so a formally empty shell has one too.", "What a shell has below the lowest energy that is counted, as in the 2s bands of N, O and F, is left out, so its count can be short.", "Energies are from the valence-band top, and states are counted down to −12 eV, or −17 for K 3p. A shell may have gaps between its marks, so its centre is a mean and needn't be a level. Weight in a distant band can pull a mark far out, and the centre too.", "The shares of the highest filled and the lowest empty state are means over any states that are degenerate with them. Those within 0.3 eV can differ, since a flatter band nearby can outweigh that state.", "The rest of the states lies in shells that aren't named, such as most elements' outer s, or in no orbital, as between the atoms. Most metals' empty p shells aren't projected on, so their neighbours' counts and shares take in part of that weight.", "The remaining notes are on the crystal's structure and ground state.", "r²SCAN can choose the wrong magnetic order, or give one to a crystal that really has none."], "caution": "The crystal's structure or ground state is in some doubt; see the notes after the results.", "structure": {"cell": {"a": 6.371, "b": 8.358, "c": 6.039}, "sites": [["K", "4c", 0.0553, 0.25, 0.5113], ["Ag", "4a", 0, 0, 0], ["F", "4c", -0.0166, 0.25, 0.067], ["F", "8d", 0.1869, 0.5347, 0.2785]], "relaxed_in": "r²SCAN", "starting_structure": "a measured one from the Crystallography Open Database"}, "values": {"filled_shells": {"K 3p": {"electrons_per_atom": 6.0, "centre_eV": -11.77, "lower_mark_eV": -11.8, "upper_mark_eV": -11.7}, "Ag 4d": {"electrons_per_atom": 9.3, "centre_eV": -2.97, "lower_mark_eV": -5.4, "upper_mark_eV": -1.2}, "F 2p": {"electrons_per_atom": 5.7, "centre_eV": -3.61, "lower_mark_eV": -5.4, "upper_mark_eV": -1.8}}, "shares_within_0.3_eV_of_the_valence_band_top_percent": {"Ag 4d": 50, "F 2p": 48, "the rest": 3}, "shares_within_0.3_eV_of_the_conduction_band_bottom_percent": {"Ag 4d": 58, "F 2p": 39, "the rest": 3}, "shares_of_the_highest_filled_state_percent": {"Ag 4d": 49, "F 2p": 49, "the rest": 2}, "shares_of_the_lowest_empty_state_percent": {"Ag 4d": 61, "F 2p": 36, "the rest": 3}}, "ground_state": {"method": "r²SCAN", "program": "our DFT code", "energy_above_hull_meV_per_atom": 0, "magnetic_order": "antiferromagnetic"}, "notes_on_the_results": {"notes": ["The highest energy at which K 3p holds most of the states is −11.68 eV, and the next band begins 5.05 eV above that.", "The remaining notes are on the crystal's structure and ground state.", "The crystal's relaxation moved far from the starting structure.", "Without a U, the gap in r²SCAN of a compound with moments on an open d shell can be several times too narrow."]}, "run_times": {"this_property": ["Our DFT code, r²SCAN single point with density of states (20 atoms, 100 k-points, 567-point k-mesh for the density of states, spin-polarised): 72 s on 16 vCPUs (AMD EPYC)."]}}